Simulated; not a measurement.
{"formula": "Pt", "space_group": "Fm-3m", "property": "dilute substitutional solute", "of": {"solute": "Cu"}, "method": {"name": "r²SCAN supercell, relaxed in a fixed cell and corrected for its strain", "program": "dft", "known_error": "In pure non-magnetic metals, plain r²SCAN missed 22 measured heats of solution by 0.13 eV on average and up to 0.5, 32 changes of volume by 0.6 Å³ and up to 3.8, with transition metals' the worst, and 18 bindings with a vacancy by 0.07 eV and up to 0.2, and all three heats at saturation were 0.3 to 0.7 eV too high."}, "notes": ["One atom of Cu took the place of one of Pt in a supercell of 48 atoms that repeats every 9.7 Å, and the atoms were relaxed in the fixed cell.", "No site between the atoms was calculated. Each relaxation kept its starting symmetry, so a lower form with less would have been missed. Zero-point motion and the entropy of vibrations are left out.", "The values leave out spin–orbit coupling."], "caution": "The crystal's structure or ground state is in some doubt; see the notes after the results.", "structure": {"cell": {"a": 3.94}, "sites": [["Pt", "4a", 0, 0, 0]], "relaxed_in": "r²SCAN", "starting_structure": "a measured one from the Crystallography Open Database"}, "values": {"replaces": "Pt", "heat_of_solution_from_its_element_eV": -0.55, "heat_of_solution_at_saturation_eV": 0.11, "change_of_volume_Å3_per_solute_atom": -3.2, "strongest_binding_with_a_neighbouring_vacancy_eV": -0.15}, "ground_state": {"method": "r²SCAN", "program": "dft", "energy_above_hull_meV_per_atom": 0, "magnetic_order": "none"}, "notes_on_the_results": {"notes": ["Its heat of solution is −0.55 eV, counted from fcc Cu (space group Fm-3m), so dissolving it gives off heat. At saturation the heat is 0.11 eV, with a chemical potential, counted from the element at 0 K, of −0.66 eV for Cu, in equilibrium with solid Pt₇Cu from the Materials Project. The higher that is, the less dissolves.", "Relaxing moves the nearest atoms: 12 Pt by 0.04 Å inwards on average. By the cell's stress and the host's bulk modulus, each atom of Cu would shrink the crystal by 3.2 Å³, or 21% of a mean atom's volume. The Cu has next to no moment.", "Its binding energy with a vacancy of Pt at 2.79 Å is −0.15 eV, so they repel. There the Cu moves 0.06 Å towards the empty site. That is counted from the solute and the vacancy in cells of their own, with every cell corrected for its strain.", "The remaining notes are on the crystal's structure and ground state.", "Learned potentials relaxed some other structures of this formula and put them higher, and DFT didn't calculate them, so one may still be lower."]}, "run_times": {"this_property": ["Choice of a supercell: 4 s on 16 vCPUs (AMD EPYC).", "r²SCAN single point, 3 runs (1 atom, 10,080 k-points): 39 to 46 s each on 4 vCPUs (AMD EPYC), summing to 2.1 min.", "r²SCAN single point, 7 runs: from 70 s (47 atoms, 3×3×3 k-mesh, spin-polarised) to 5.3 min (47 atoms, 210 k-points) on 16 vCPUs (AMD EPYC), summing to 20 min.", "r²SCAN relaxation in a fixed cell, 6 runs (3×3×3 k-mesh): from 29 s (48 atoms, 4 steps) to 80 s (47 atoms, 5 steps) on 16 vCPUs (AMD EPYC), summing to 4.7 min.", "Together these used 6.7 vCPU-hours.", "Its runs, timed or not, include those on the perfect crystal, but not any shared ones behind its elements' energies and its competing phases."]}}